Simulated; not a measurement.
{"formula": "La2InSb4", "space_group": "P-4m2", "property": "relaxed structure and formation energy", "method": {"name": "r²SCAN+rVV10", "program": "dft"}, "notes": ["A learned potential took the relaxation's first steps, and DFT finished it. No distortion of lower symmetry was looked for, except any that an order of spins or orbitals brings, so the crystal may be unstable against one.", "The values with spin–orbit coupling rest on a further run, with no atom moved. All the others leave it out.", "The hull is built from a list of measured and predicted phases of these elements, in the same method. Most of those were relaxed by a learned potential and then loosely by DFT, which in a few left the potential's cell as it was.", "The states at the Fermi level are averaged over about 0.1 eV.", "A label such as Sb1 counts that element's sites, in the structure's order.", "The formation energy is relative to double hcp La, fcc In and rhombohedral Sb.", "Our list of phases has no other structure of this formula, so none was compared."], "structure": {"cell": {"a": 4.411, "c": 11.042}, "sites": [["La", "2g", 0, 0.5, 0.2736], ["In", "1a", 0, 0, 0], ["Sb", "1c", 0.5, 0.5, 0.5], ["Sb", "1d", 0, 0, 0.5], ["Sb", "2g", 0, 0.5, 0.8321]], "relaxed_in": "r²SCAN+rVV10", "before_relaxation": {"source": "a calculated one, made by putting other elements into a structure from the Materials Project or the Crystallography Open Database and relaxing it with the learned potential PET-OMat", "space_group": "P-4m2", "cell": {"a": 4.453, "c": 11.028}, "sites": [["La", "2g", 0, 0.5, 0.2716], ["In", "1a", 0, 0, 0], ["Sb", "1c", 0.5, 0.5, 0.5], ["Sb", "1d", 0, 0, 0.5], ["Sb", "2g", 0, 0.5, 0.8263]]}}, "values": {"formation_energy_eV_per_atom": -0.92, "energy_above_hull_meV_per_atom": 18, "cohesive_energy_eV_per_atom": 4.1, "band_gap_eV": 0.0, "states_at_fermi_level_per_eV_per_atom": 0.25, "unenhanced_sommerfeld_coefficient_mJ_per_K2_per_mol_of_atoms": 0.6, "density_g_per_cm3": 6.8, "volume_Å3_per_atom": 30.7, "magnetic_order": "none", "formation_energy_with_spin_orbit_eV_per_atom": -0.923, "band_gap_with_spin_orbit_eV": 0.0, "states_at_fermi_level_with_spin_orbit_per_eV_per_atom": 0.26, "dimensions_of_bonding": 3, "is_polar": false, "nearest_neighbours_Å": {"In–Sb": 2.88, "Sb–Sb": 3.12, "La–Sb": 3.33}, "neighbours": {"La": "8 Sb at 3.33 Å and 2 In at 3.74 Å", "In": "4 Sb at 2.88 Å and 4 La at 3.74 Å", "Sb1": "4 Sb at 3.12 Å and 4 La at 3.33 Å", "Sb2": "4 Sb at 3.12 Å and 4 La at 3.33 Å", "Sb3": "2 In at 2.88 Å (100° apart) and 4 La at 3.33 Å"}, "lowest_mixture_of_other_formulas": [{"formula": "LaSb2", "space_group": "Cmce", "share_of_atoms": 0.429, "formation_energy_eV_per_atom": -1.043, "structure_is_from": "the Materials Project"}, {"formula": "InSb", "space_group": "F-43m", "share_of_atoms": 0.286, "formation_energy_eV_per_atom": -0.201, "structure_is_from": "the Materials Project"}, {"formula": "LaSb", "space_group": "Fm-3m", "share_of_atoms": 0.286, "formation_energy_eV_per_atom": -1.52, "structure_is_from": "the Materials Project"}], "energy_above_that_mixture_meV_per_atom": 18}, "notes_on_the_results": {"notes": ["The relaxed crystal is itself among the listed phases, one from Alexandria.", "No moments survive from a start with parallel spins."], "on_the_method": {"known_error": "On compounds with a large volume per atom in our tests, it missed measured formation enthalpies by 0.06 eV per atom and volumes by 1.7% on average. Its competing phases and elements may have used any of our builds. Put on one zero, their energies agreed within 0.13 meV per atom in nine of ten, but about one magnetic run in fifty ended in another state."}}, "run_times": {"relaxation_and_ground_state": ["The learned potential PET-MAD, first guess at the structure, which DFT may not use (7 atoms): 10 s on 4 vCPUs (AMD EPYC).", "r²SCAN+rVV10 single point, 4 runs (7 atoms): from 11 s (144 k-points, light settings) to 24 s (384 k-points) on 4 vCPUs (AMD EPYC), summing to 69 s.", "r²SCAN+rVV10 relaxation (7 atoms, 196 k-points, 7 steps): 14 s on 16 vCPUs (AMD EPYC).", "r²SCAN+rVV10 single point with band energies (7 atoms, 200 k-points, bands at 121 k-points): 12 s on 16 vCPUs (AMD EPYC).", "r²SCAN+rVV10 single point with density of states (7 atoms, 147 k-points, 1,176-point k-mesh for the density of states): 10 s on 16 vCPUs (AMD EPYC).", "r²SCAN+rVV10+SOC single point with density of states (7 atoms, 147 k-points, 1,176-point k-mesh for the density of states): 29 s on 16 vCPUs (AMD EPYC).", "Together these used 23 vCPU-minutes."]}}